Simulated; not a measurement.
{"formula": "NiAu8", "space_group": "I4/mmm", "property": "relaxed structure and formation energy", "method": {"name": "r²SCAN", "program": "dft", "known_error": "On magnetic metals in our tests, it missed measured formation enthalpies by 0.08 eV per atom and volumes by 2% on average. Its competing phases and elements may have used any of our builds. Put on one zero, their energies agreed within 0.13 meV per atom in nine of ten, but about one magnetic run in fifty ended in another state."}, "notes": ["A learned potential took the relaxation's first steps, and DFT finished it. No distortion of lower symmetry was looked for, except any that an order of spins or orbitals brings, so the crystal may be unstable against one.", "The values with spin–orbit coupling rest on a further run, with no atom moved and the spins started along c. All the others leave it out.", "The hull is built from a list of measured and predicted phases of these elements, in the same method. Most of those were relaxed by a learned potential and then loosely by DFT, which in a few left the potential's cell as it was.", "In our tests the cohesive energies of 22 transition metals missed by 0.4 eV per atom on average, and a compound carries its elements' errors in proportion.", "The states at the Fermi level are averaged over about 0.1 eV.", "A label such as Au1 counts that element's sites, in the structure's order.", "The formation energy is relative to ferromagnetic fcc Ni and fcc Au.", "Our list of phases has no other structure of this formula, so none was compared."], "caution": "Some of these results are doubtful; see the notes after them.", "structure": {"cell": {"a": 8.756, "c": 3.943}, "sites": [["Ni", "2a", 0, 0, 0], ["Au", "8h", 0.3394, 0.3394, 0], ["Au", "8i", 0.3287, 0, 0]], "relaxed_in": "r²SCAN", "before_relaxation": {"source": "a calculated one from the Open Quantum Materials Database", "space_group": "I4/mmm", "cell": {"a": 8.716, "c": 4.111}, "sites": [["Ni", "2a", 0, 0, 0], ["Au", "8h", 0.338, 0.338, 0], ["Au", "8i", 0.3283, 0, 0]]}}, "values": {"formation_energy_eV_per_atom": 0.046, "energy_above_hull_meV_per_atom": 46, "cohesive_energy_eV_per_atom": 3.51, "band_gap_eV": 0.0, "states_at_fermi_level_per_eV_per_atom": 0.36, "unenhanced_sommerfeld_coefficient_mJ_per_K2_per_mol_of_atoms": 0.84, "density_g_per_cm3": 17.95, "volume_Å3_per_atom": 16.8, "magnetic_order": "antiferromagnetic", "kind_of_order_is_decided_in_this_method": false, "net_moment_μB_per_formula_unit": 0.0, "formation_energy_with_spin_orbit_eV_per_atom": 0.039, "band_gap_with_spin_orbit_eV": 0.0, "states_at_fermi_level_with_spin_orbit_per_eV_per_atom": 0.37, "dimensions_of_bonding": 3, "is_polar": false, "nearest_neighbours_Å": {"Ni–Au": 2.8, "Au–Au": 2.81}, "neighbours": {"Ni": "12 Au (8 at 2.80 and 4 at 2.88 Å) [cuboctahedron]", "Au1": "2 Ni at 2.80 Å and 10 Au (2 at 2.81, 4 at 2.83 and 4 at 2.97 Å) [cuboctahedron]", "Au2": "11 Au at 2.83 to 3.00 Å and 1 Ni at 2.88 Å [cuboctahedron]"}, "shortest_distances_of_other_pairs_Å": {"Ni–Ni": 3.94}, "lowest_mixture_of_other_formulas": [{"formula": "Au", "share_of_atoms": 0.889}, {"formula": "Ni", "share_of_atoms": 0.111}], "energy_above_that_mixture_meV_per_atom": 46}, "notes_on_the_results": {"notes": ["The relaxed crystal is itself among the listed phases, one from OQMD.", "The magnetic order is undecided, since the lowest states are too close to rank with confidence. Only some starts reach its moments, and DFT often gives such a metal moments that the real one lacks, so this one's may not be real."]}, "run_times": {"relaxation_and_ground_state": ["The learned potential PET-OMat, first guess at the structure, which DFT may not use (9 atoms): 14 s on 4 vCPUs (AMD EPYC).", "r²SCAN single point (9 atoms, 81 k-points, spin-polarised): 41 s on 4 vCPUs (Intel Xeon).", "r²SCAN relaxation, 2 runs (9 atoms, 320 k-points, spin-polarised, 5 steps): 19 to 25 s each on 16 vCPUs (Intel Xeon).", "r²SCAN single point, 6 runs: from 24 s (9 atoms, 192 k-points, spin-polarised, light settings) to 1.8 min (9 atoms, 648 k-points) on 4 vCPUs (Intel Xeon), summing to 5.3 min.", "r²SCAN single point, 3 runs (18 atoms, spin-polarised): from 18 s (96 k-points, light settings) to 62 s (324 k-points) on 16 vCPUs (Intel Xeon), summing to 1.9 min.", "r²SCAN single point with band energies (18 atoms, 324 k-points, bands at 216 k-points, spin-polarised): 2.3 min on 16 vCPUs (Intel Xeon).", "r²SCAN single point with density of states, 2 runs (18 atoms, 75 k-points, 600-point k-mesh for the density of states, spin-polarised): 38 to 48 s each on 16 vCPUs (AMD EPYC).", "r²SCAN+SOC single point with density of states, 2 runs (18 atoms, 75 k-points, 600-point k-mesh for the density of states): 3.8 to 3.9 min each on 16 vCPUs (AMD EPYC).", "r²SCAN+SOC single point with density of states (18 atoms, 75 k-points, 600-point k-mesh for the density of states): 53 min on 32 vCPUs (Intel Xeon).", "Together these used 32 vCPU-hours."]}}